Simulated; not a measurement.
{"formula": "ZnGaAlS4", "space_group": "I-4", "property": "second-order optical susceptibility", "method": {"name": "r²SCAN perturbation theory to third order, for the electrons at low frequency with the ions held", "program": "The DFT code, with our own scripts for the figures over directions", "known_error": "In our tests on 17 crystals with gaps over 1.5 eV in r²SCAN, a main entry was typically 15% from the one measured with infrared light and at worst 3 times it, in NaNO₂, and small entries were far rougher."}, "notes": ["The response has local fields but no excitons, and keeps r²SCAN's own gap, which is about 3.5 eV on its k-mesh, though a mesh can miss the band edges.", "d is half of χ⁽²⁾, in Voigt's notation with x, y and z along a, b and c. Symmetry, and Kleinman's at low frequency, gives the entries that aren't listed, and all change sign in the inverted crystal.", "A powder's d is Kurtz and Perry's root mean square over orientations, which ignores phase matching. The largest d is a size, without its sign.", "Miller's ratio is the powder's d over the cube of the mean linear susceptibility.", "The remaining notes are on the crystal's structure and ground state.", "The gap in r²SCAN is typically 20 to 30% too narrow, by our tests."], "values": {"powder_d_pm_per_V": 9.5, "largest_d_with_pump_and_harmonic_polarised_alike_pm_per_V": 13.0, "light_polarised_for_that_d": "at θ = 55° from z and φ = −41° from x", "d_pm_per_V": {"d14": 11.2, "d31": -1.42}, "refractive_indices_for_light_polarised": {"across c": 2.249, "along c": 2.273}, "miller_ratio_pm_per_V": 0.138}, "structure": {"cell": {"a": 5.311, "c": 10.383}, "sites": [["Zn", "2a", 0, 0, 0], ["Ga", "2c", 0, 0.5, 0.25], ["Al", "2b", 0, 0, 0.5], ["S", "8g", 0.2406, 0.2466, 0.6284]], "relaxed_in": "r²SCAN", "starting_structure": "a calculated one from the Materials Project"}, "ground_state": {"method": "r²SCAN", "program": "dft", "energy_above_hull_meV_per_atom": 3, "magnetic_order": "none"}, "run_times": {"this_property": ["r²SCAN DFPT Raman tensors and χ⁽²⁾ with their ground state (7 atoms, 3×3×3 k-mesh, 5×5×5 k-mesh for the density and further k-points of its own for the field's response): 56 s on 16 vCPUs (AMD EPYC)."]}}